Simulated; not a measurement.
{"formula": "K2TeCl6", "space_group": "P2_1/c", "property": "electric field gradients and quadrupole couplings", "method": {"name": "r²SCAN+rVV10", "program": "dft", "known_error": "In our tests on 74 crystals, 83 quadrupole couplings of various elements lay typically 10% from the measured ones, and within 25% four times in five, though small ones can be far off."}, "notes": ["The gradients are for atoms at rest. Vzz is the tensor's principal value of largest size. A coupling is the size of eQVzz/h, for the isotope's tabulated quadrupole moment Q (Stone, IAEA, INDC(NDS)-0833, 2021). A site's number counts its element's sites in the structure's order.", "Spin–orbit coupling is left out, which can move the gradients at and beside Te. In our tests it moved some heavy elements' by next to nothing, and Bi's in Bi₂Se₃ by over half.", "The remaining notes are on the crystal's structure and ground state.", "The gap of a halide in r²SCAN+rVV10 is typically 25 to 35% too narrow, by our tests.", "With spin–orbit coupling a gap in r²SCAN+rVV10 is usually too narrow, so it needn't be nearer the real one than the gap without."], "caution": "Some of these results are doubtful; see the notes after them.", "structure": {"cell": {"a": 6.997, "b": 7.328, "c": 12.099, "beta": 124.46}, "sites": [["K", "4e", 0.2713, 0.0683, 0.7505], ["Te", "2a", 0, 0, 0], ["Cl", "4e", 0.1769, 0.0079, 0.2507], ["Cl", "4e", 0.229, 0.7095, 0.0335], ["Cl", "4e", 0.3353, 0.1957, 0.0387]], "relaxed_in": "r²SCAN+rVV10", "starting_structure": "a calculated one from the Materials Cloud three-dimensional crystals database, as copied in the data set Massive Atomic Diversity"}, "values": {"sites": {"K": {"Vzz_1e21_V_per_m2": 0.53, "asymmetry": 0.89, "isotope": "39K", "quadrupole_coupling_size_MHz": 0.779, "highest_NQR_line_MHz": 0.438}, "Te": {"Vzz_1e21_V_per_m2": -1.26, "asymmetry": 0.19}, "Cl1": {"Vzz_1e21_V_per_m2": 15.8, "asymmetry": 0.05, "Vzz_axis": "towards a neighbouring Te", "isotope": "35Cl", "quadrupole_coupling_size_MHz": 31.1, "highest_NQR_line_MHz": 15.6}, "Cl2": {"Vzz_1e21_V_per_m2": 15.9, "asymmetry": 0.1, "Vzz_axis": "towards a neighbouring Te", "isotope": "35Cl", "quadrupole_coupling_size_MHz": 31.5, "highest_NQR_line_MHz": 15.8}, "Cl3": {"Vzz_1e21_V_per_m2": 15.7, "asymmetry": 0.08, "Vzz_axis": "towards a neighbouring Te", "isotope": "35Cl", "quadrupole_coupling_size_MHz": 30.9, "highest_NQR_line_MHz": 15.5}}}, "ground_state": {"method": "r²SCAN+rVV10", "program": "dft", "energy_above_hull_meV_per_atom": 0, "magnetic_order": "none"}, "notes_on_the_results": {"notes": ["By Löwdin's projections, Cl1's p orbital along the axis of Vzz holds 1.62 electrons, and the two across it 1.94 each on average; Cl2's p orbital along the axis of Vzz holds 1.62 electrons, and the two across it 1.94 each on average; Cl3's p orbital along the axis of Vzz holds 1.62 electrons, and the two across it 1.94 each on average. These counts move charge from anions to cations, so they compare only between sites with like neighbours, and to about 0.03 electron. In our tests such counts followed large changes of a gradient, but not always those of about 10%.", "Where the asymmetry is near 1, Vzz's sign and axis say little."]}, "run_times": {"this_property": ["r²SCAN+rVV10 single point with electric field gradients (18 atoms, 72 k-points): 12 s on 16 vCPUs (AMD EPYC).", "r²SCAN+rVV10 single point (18 atoms, 72 k-points): 18 s on 16 vCPUs (AMD EPYC).", "Together these used 8.0 vCPU-minutes."]}}